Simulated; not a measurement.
{"film": "amorphous In–Ga–Zn oxide (In:Ga:Zn = 1:3:6)", "defect": "an oxygen vacancy", "method": "Plane-wave PAW DFT in VASP 6.6.1, with the potentials In_d, Ga_d_GW, Zn, O and H, at 450 eV, in a periodic amorphous cell of about 72 metal atoms, made self-consistent at the one k-point (¼, ¼, ¼). Each run begins with a rough one in PBEsol, which in a charged cell gives a BRMIX warning, as it starts from neutral atoms. Every run is a single point at a structure that r²SCAN relaxed in our DFT code, in a cell that a learned potential had quenched. A defect's structure is a minimum from a search about one site. It needn't be the lowest there, nor its charge the stable one. The cell has one defect for about 100 O, and a uniform background cancels any charge. Its O are matched to the perfect film's by the least movement, which also names any vacant site, and a distance from the defect is from the nearest of that site and its H. The O K edge is the absorption of X-rays by one O's 1s electron, in the dipole approximation, as the mean of three polarisations. The cell is made self-consistent, without spin, with a whole 1s electron or half of one taken from that O and from the cell, in the meta-GGA r²SCAN or LAK. With that density held, the empty levels are found at four special k-points. A line's energy is its level, plus the cost in total energy of the whole hole in the same functional, plus one constant for each method, which puts crystalline ZnO's highest peak at 537.6 eV, the median of seven published spectra, which span 1.1 eV. Lines are Gaussians, 1 eV wide at half height, and there are no vibrations or excitations of a second electron. Everything is for 528 to 548 eV. The edge is where the cross-section first reaches 0.25 Mb, the mean energy is weighted by it, and a peak is a maximum that stands out by 3% of the highest. An initial-state shift is the depth of r²SCAN's 1s level with no hole, less the mean in the perfect cell. For that, the levels of the half of the atoms that lie furthest from the defect are aligned with the perfect cell's. The O is the hydroxyl's, or at a vacancy the one within 4 Å whose level the vacancy changes most, up or down. It's compared with the O at the same site of the perfect film. A film's spectrum would be the mean over all its O. The initial-state shifts aren't corrected for the charged defect's periodic images or background. In, Ga and Zn count as bonded to O within 2.65, 2.35 and 2.5 Å, and to H within 2.45, 2.2 and 2.25, and H to O within 1.3.", "film's_making": "The film is modelled by 8 cubic, periodic and stoichiometric cells of 154 atoms, with no surface and no hydrogen of their own. A learned potential cooled each from a melt, at 10 K/ps from 1,900 to 700 K, at no pressure. r²SCAN relaxed the cells to zero pressure, though a cube keeps a shear stress of about 1 GPa, and aged them: it put a vacancy (neutral, and +2) or a proton at each O, or a hydride beside each metal atom, relaxed, undid that and relaxed again, and kept any form that was over 0.04 eV lower with no O–O or metal–metal bond. A wider search can still find lower ones. A sputtered or ALD film isn't made so, and its structure may differ.", "known_errors": "At three sites in r²SCAN with a whole hole, a 3×3×3 mesh in place of the four k-points changed the cross-section by 1% on average, and moved the edge and peaks by at most 0.1 eV, though a faint peak can come or go. No larger cell was tried, and no second code has repeated a spectrum.", "lab_check": "Six measured peaks of crystalline β-Ga₂O₃, In₂O₃ and Mg(OH)₂ were compared with our nearest ones. On the scale that we had fixed beforehand, from the highest peaks of ZnO and MgO, r²SCAN's with a whole hole were 1.0 eV off on average, or 30% of the peaks' spacing, which misses our bar of 15%. That matched different peaks of MgO, so after seeing the spectra we set the scale here on ZnO alone. On it the miss is 0.5 eV (15%) with a whole hole in either functional, which is no fresh test. Half a hole does as well on the oxides, but gives no separate first peak in the hydroxide. The heights weren't checked, and we found no measured spectrum of a film like these or of a defect.", "series": "O K edges: oxygen vacancies in amorphous In–Ga–Zn oxide (In:Ga:Zn = 1:3:6)", "cell": {"name": "cell 3, site 127", "atoms_with_no_defect": "In7 Ga21 Zn42 O84", "side_Å": 12.53, "film's_density_g/cm³": 5.44}, "charge": "+2", "metals_about_the_vacant_site_in_the_perfect_film": "InZn2", "atoms_within_4_Å_of_the_defect_or_described_below,_by_their_numbers_in_this_cell,_xyz_in_Å": "the vacant site: 0.00 0.00 0.00; In 2: 1.77 -0.88 1.14; Zn 65: 1.20 1.84 -1.35; O 136: 1.74 -2.02 -0.71; O 139: 0.80 0.93 2.59; O 90: -2.69 0.80 -0.70; Zn 61: 1.01 -1.21 -2.46; Zn 48: -2.31 -0.98 -1.52; O 151: 1.28 2.68 0.32; Zn 53: -2.63 0.95 1.22; O 150: 0.19 -2.60 1.66; O 82: -1.95 -0.50 2.36; Zn 28: -1.64 -2.25 1.47; O 146: -0.82 -1.65 -2.56; Ga 20: 0.24 2.60 1.80; O 93: 2.11 0.48 -2.38; O 96: 3.25 0.38 0.27; O 72: -1.58 2.53 1.75; O 87: -0.30 2.59 -2.36; O 128: -2.45 -2.58 -0.37; Zn 43: 0.71 -3.55 -0.09; Zn 50: -0.60 0.05 3.70; In 1: -2.32 2.64 -1.73", "O": "atom 139", "is": "the most changed O within 4 Å", "neighbours_(and_how_many_O_each_metal_has)": "Ga at 1.93 Å (4 O), Zn at 2.00 Å (4 O), Zn at 2.00 Å (4 O), In at 2.51 Å (5 O)", "from_the_defect_Å": 2.87, "in_the_perfect_film": "Ga at 1.88 Å (4 O), Zn at 1.93 Å (4 O), Zn at 1.96 Å (4 O)", "moved_from_there_Å": 0.26, "initial-state_shift_in_r²SCAN_eV": 0.65, "of_which_the_change_from_the_perfect_film_eV": 0.49, "absorption_in_the_perfect_film": {"cross-section_in_Mb_at_every_0.5_eV_from_528_eV": {"r²SCAN, whole hole": "0.00 0.00 0.00 0.00 0.00 0.00 0.01 0.03 0.11 0.28 0.57 0.85 0.97 1.02 1.12 1.15 1.10 1.06 1.05 0.96 0.81 0.68 0.57 0.45 0.36 0.35 0.37 0.34 0.28 0.27 0.26 0.26 0.29 0.33 0.33 0.31 0.32 0.35 0.35 0.36 0.39", "r²SCAN, half a hole": "0.00 0.00 0.00 0.00 0.00 0.01 0.02 0.07 0.16 0.31 0.50 0.69 0.83 0.94 0.99 1.00 1.10 1.32 1.50 1.39 1.16 0.99 0.79 0.61 0.52 0.52 0.49 0.41 0.37 0.33 0.31 0.34 0.37 0.39 0.36 0.35 0.37 0.38 0.38 0.39 0.43", "LAK, whole hole": "0.00 0.00 0.00 0.00 0.00 0.00 0.01 0.05 0.14 0.33 0.60 0.86 0.96 1.01 1.10 1.10 1.05 1.02 1.02 0.93 0.77 0.65 0.53 0.41 0.34 0.33 0.35 0.33 0.29 0.27 0.26 0.25 0.28 0.31 0.32 0.31 0.32 0.33 0.34 0.36 0.39"}, "peaks_in_eV_(and_Mb)": {"r²SCAN, whole hole": "535.3 (1.15)", "r²SCAN, half a hole": "537.1 (1.50)", "LAK, whole hole": "535.2 (1.11)"}, "edge_eV": {"r²SCAN, whole hole": 532.42, "r²SCAN, half a hole": 532.33, "LAK, whole hole": 532.32}, "mean_energy_eV": {"r²SCAN, whole hole": 538.28, "r²SCAN, half a hole": 538.57, "LAK, whole hole": 538.23}}, "absorption_with_the_defect": {"cross-section_in_Mb_at_every_0.5_eV_from_528_eV": {"r²SCAN, whole hole": "0.00 0.00 0.00 0.00 0.00 0.04 0.11 0.16 0.34 0.60 0.66 0.73 0.78 0.89 1.06 1.11 1.09 1.04 0.99 0.85 0.68 0.54 0.48 0.46 0.41 0.40 0.42 0.43 0.40 0.34 0.29 0.27 0.29 0.32 0.34 0.32 0.31 0.32 0.35 0.35 0.34", "r²SCAN, half a hole": "0.00 0.00 0.00 0.00 0.02 0.11 0.18 0.22 0.35 0.47 0.63 0.75 0.80 0.88 0.99 1.04 1.08 1.32 1.46 1.22 0.92 0.76 0.69 0.60 0.54 0.55 0.57 0.54 0.47 0.40 0.36 0.36 0.37 0.39 0.37 0.35 0.35 0.38 0.39 0.37 0.37", "LAK, whole hole": "0.00 0.00 0.00 0.00 0.01 0.08 0.13 0.18 0.42 0.61 0.62 0.69 0.77 0.91 1.02 1.05 1.06 1.01 0.96 0.82 0.65 0.52 0.45 0.42 0.39 0.38 0.41 0.43 0.39 0.33 0.28 0.26 0.29 0.32 0.32 0.32 0.31 0.31 0.34 0.34 0.34"}, "peaks_in_eV_(and_Mb)": {"r²SCAN, whole hole": "535.6 (1.11), 541.4 (0.43)", "r²SCAN, half a hole": "536.9 (1.47)", "LAK, whole hole": "535.8 (1.07), 541.4 (0.43)"}, "edge_eV": {"r²SCAN, whole hole": 531.83, "r²SCAN, half a hole": 531.64, "LAK, whole hole": 531.69}, "mean_energy_eV": {"r²SCAN, whole hole": 538.16, "r²SCAN, half a hole": 538.35, "LAK, whole hole": 538.09}}, "change_from_the_perfect_film_eV": {"edge": {"r²SCAN, whole hole": -0.59, "r²SCAN, half a hole": -0.69, "LAK, whole hole": -0.64}, "mean energy": {"r²SCAN, whole hole": -0.12, "r²SCAN, half a hole": -0.22, "LAK, whole hole": -0.14}}, "run_times": ["r²SCAN ground state, with core levels and field gradients, in VASP, 2 runs (153 to 154 atoms): 355 to 391 s each on 16 vCPUs (AMD EPYC, Intel Xeon).", "r²SCAN single point with a core hole, and its absorption at that density, in VASP, 2 runs (153 to 154 atoms): 2,005 to 2,062 s each on 16 vCPUs (AMD EPYC).", "r²SCAN single point with half a core hole, and its absorption at that density, in VASP, 2 runs (153 to 154 atoms): 1,613 to 2,288 s each on 16 vCPUs (AMD EPYC, Intel Xeon).", "LAK single point with a core hole, and its absorption at that density, in VASP, 2 runs (153 to 154 atoms): 1,824 to 2,360 s each on 16 vCPUs (AMD EPYC, Intel Xeon).", "LAK ground state, with core levels and field gradients, in VASP, 2 runs (153 to 154 atoms): 636 to 924 s each on 16 vCPUs (AMD EPYC, Intel Xeon)."]}